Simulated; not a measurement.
{"material": "amorphous Ge₃₂As₂₈Se₄₀", "family": "selector and phase-change alloys", "design": {"base": "Ge", "second": "As", "second_percent": 28, "third": "Se", "third_percent": 40, "fourth": null, "fourth_percent": 0}, "nominal_atomic_percent": {"As": 28.0, "Ge": 32.0, "Se": 40.0}, "method": "One cell of this glass, which learned potentials quenched from the melt and DFT then relaxed. One cell's values scatter about the glass's. The melts were cooled under a load, which was chosen to bring six trial glasses near their measured densities. So fast a quench leaves more disorder than a real glass has, and the composition may really crystallise or unmix. VASP then calculated the cells in r²SCAN+rVV10 at one k-point, without spin. A learned potential proposes how the ions follow a strain or a field, and directions in which it slides are pinned. That can leave one cell's modulus a fifth too high. The moduli are Voigt's averages, an upper bound. Neighbours are counted within 0.4 Å of the sum of their covalent radii but not across four-membered rings, and their means are over the atoms. The mean bond length averages each kind of bond's median. The formation energy is from the elements' crystals and molecules, with no correction. The electrons' responses are plain r²SCAN's. The spectrum is of independent electrons on a finer mesh, with the empty bands raised by HSE06's shift. Tauc's line is fitted where α is 100,000 to 400,000 per cm. The index is at 1550 nm, from that spectrum alone. The index leaves out the defects' absorption, below the Tauc gap or under 0.25 eV in r²SCAN. A nearly gapless cell's index can be a fifth from the others'.", "check_against_measurements": {"summary": "Against measurements on chalcogenide films and glasses, this method's mean error, and its root-mean-square error in a change, were: density 3% low and 4% (32 cases, and 1 with no value); Young's modulus 14% low and 20% (32 cases); index 7% high and 11% (18 cases); dielectric constant κ 4% high and 24% (8 cases, and 2 with no value); Tauc gap 22% low and 29% (27 cases). Over amorphous materials of all sorts, they were 1% high and 2% for 50 bond lengths, and 1% high and 13% for 53 coordination numbers. Between like materials the Tauc gap did no better than predicting no change. There were too few cases to judge dielectric constant κ. No formation energy or thermal conductivity was compared.", "properties": {"density": {"bar": "met", "least_change_taken_as_resolved": "10%"}, "Young's modulus": {"bar": "missed, with an error in a change of 20%, against a bar of 13% and 44% for predicting no change", "least_change_taken_as_resolved": "22%"}, "refractive index": {"bar": "missed, with an error in a change of 11%, against a bar of 3.5% and 22% for predicting no change", "least_change_taken_as_resolved": "13%"}, "mean bond length": {"bar": "missed, with an error in a change of 2.7% among films, against a bar of 2% and 22% for predicting no change", "least_change_taken_as_resolved": "4%"}, "mean coordination number": {"bar": "missed, with an error in a change of 13% (15% among films), against a bar of 10% and 69% for predicting no change", "least_change_taken_as_resolved": "17%"}}, "failed": {"Tauc gap, between like materials": "an error in a change of 29%, against a bar of 9% and 24% for predicting no change"}}, "atoms_in_the_cell": {"As": 28, "Ge": 32, "Se": 40}, "density_g_per_cm3": 4.591, "youngs_modulus_gpa": 28.711, "mean_coordination": 2.92, "mean_bond_length_angstrom": 2.441, "formation_energy_ev_per_atom": -0.076, "static_dielectric_constant": 12.895, "refractive_index": 3.169, "tauc_gap_ev": 1.156, "bulk_modulus_gpa": 21.498, "shear_modulus_gpa": 11.238, "electronic_dielectric_constant": 9.128, "hse06_gap_between_levels_at_gamma_ev": 1.266, "failures": [], "structure_from_the_learned_potential": {"cubic_cell_side_angstrom": 13.975, "positions_angstrom": {"As": [[5.447, 6.839, 13.83], [5.284, 13.251, 1.82], [7.791, 9.762, 12.013], [4.838, 13.845, 4.169], [11.596, 10.895, 12.739], [4.585, 7.53, 11.591], [7.91, 11.891, 13.326], [13.837, 9.759, 12.433], [12.611, 8.994, 2.447], [3.225, 11.658, 12.128], [13.966, 13.569, 11.579], [10.414, 0.577, 11.275], [11.182, 8.025, 4.292], [2.428, 10.293, 3.364], [11.111, 7.141, 11.208], [4.726, 10.091, 0.576], [2.707, 9.213, 11.938], [6.844, 1.284, 4.25], [11.957, 5.671, 1.361], [10.994, 5.663, 3.643], [1.953, 8.862, 9.609], [11.786, 11.193, 5.765], [6.025, 2.511, 0.956], [11.832, 12.522, 10.823], [13.854, 10.149, 9.971], [3.287, 11.795, 1.585], [13.974, 10.123, 6.338], [0.934, 11.878, 13.118]], "Ge": [[3.68, 4.608, 5.316], [7.447, 8.517, 0.14], [1.922, 2.768, 5.707], [8.061, 2.998, 11.545], [0.394, 13.684, 4.454], [13.88, 2.056, 8.005], [5.634, 8.24, 7.552], [7.086, 12.377, 8.385], [5.795, 3.075, 5.637], [1.43, 5.574, 2.559], [5.271, 4.333, 13.412], [10.112, 8.964, 12.414], [10.237, 4.045, 0.504], [11.052, 0.525, 13.657], [8.553, 6.246, 3.197], [8.491, 12.993, 11.249], [7.726, 5.948, 7.054], [3.934, 7.914, 1.445], [8.459, 0.158, 5.729], [3.361, 10.717, 8.691], [12.286, 8.277, 9.408], [7.328, 1.741, 9.338], [4.383, 9.434, 4.503], [1.643, 11.662, 5.217], [13.586, 8.384, 4.592], [5.611, 11.637, 5.064], [12.318, 13.582, 5.842], [0.354, 5.21, 9.625], [10.196, 12.228, 0.297], [2.801, 5.75, 11.452], [9.152, 7.564, 9.508], [12.048, 11.184, 3.317]], "Se": [[7.548, 1.519, 13.352], [9.015, 11.389, 9.563], [2.97, 12.67, 9.989], [10.611, 8.946, 7.941], [1.703, 7.327, 0.946], [9.517, 5.377, 8.38], [7.578, 8.228, 6.2], [10.515, 1.899, 1.518], [2.978, 3.992, 13.043], [9.023, 0.739, 8.005], [0.485, 6.326, 11.728], [5.552, 2.641, 8.055], [7.845, 4.397, 5.256], [3.409, 4.27, 2.824], [13.581, 12.766, 2.404], [4.891, 7.322, 3.517], [13.604, 3.464, 6.146], [9.697, 7.999, 0.653], [10.544, 0.762, 4.732], [6.323, 13.847, 10.55], [2.68, 4.957, 9.207], [3.604, 12.184, 6.706], [13.351, 0.998, 13.432], [8.118, 4.74, 1.303], [3.506, 8.516, 6.529], [1.09, 6.54, 4.735], [9.835, 11.649, 2.53], [12.561, 0.067, 8.142], [6.715, 9.949, 1.924], [2.119, 1.339, 7.644], [13.21, 6.534, 8.031], [4.105, 1.019, 0.643], [10.185, 3.989, 12.07], [5.652, 10.055, 9.165], [7.995, 11.717, 5.66], [6.394, 4.663, 11.348], [1.699, 1.467, 3.66], [13.742, 4.077, 1.771], [5.669, 6.007, 8.275], [13.309, 3.102, 10.046]]}}, "structure_relaxed_by_dft": {"cubic_cell_side_angstrom": 13.997, "positions_angstrom": {"As": [[5.382, 6.93, 13.909], [5.365, 13.212, 2.34], [7.731, 9.803, 11.952], [5.044, 13.86, 4.697], [11.527, 10.894, 12.659], [4.48, 7.489, 11.642], [7.892, 11.94, 13.205], [13.72, 9.669, 12.491], [12.677, 9.033, 2.369], [3.131, 11.565, 12.168], [13.981, 13.537, 11.65], [10.424, 0.525, 11.181], [11.128, 8.046, 4.137], [2.549, 10.238, 3.401], [11.028, 7.08, 11.202], [4.581, 10.195, 0.631], [2.587, 9.118, 11.948], [6.918, 1.353, 4.242], [11.96, 5.653, 1.307], [11.026, 5.633, 3.589], [1.849, 8.781, 9.646], [11.75, 11.19, 5.739], [6.272, 2.603, 1.065], [11.858, 12.51, 10.755], [13.769, 10.062, 10.008], [3.274, 11.946, 1.806], [13.905, 10.028, 6.33], [0.825, 11.774, 13.205]], "Ge": [[3.68, 4.631, 5.292], [7.371, 8.595, 0.089], [2.045, 2.693, 5.731], [8.023, 3.044, 11.518], [0.46, 13.541, 4.44], [0.011, 1.998, 8.035], [5.556, 8.285, 7.624], [7.474, 12.738, 7.919], [5.876, 3.16, 5.571], [1.393, 5.574, 2.554], [5.367, 4.409, 13.54], [10.041, 8.958, 12.344], [10.248, 4.026, 0.413], [10.976, 0.471, 13.585], [8.584, 6.288, 3.166], [8.481, 12.987, 11.078], [7.68, 6.001, 7.076], [3.888, 7.991, 1.571], [8.837, 0.452, 5.497], [3.219, 10.622, 8.66], [12.27, 8.18, 9.425], [7.458, 1.894, 9.26], [4.642, 9.645, 4.586], [1.56, 11.484, 5.221], [13.51, 8.362, 4.554], [5.895, 11.765, 5.897], [12.444, 13.571, 5.83], [0.328, 5.112, 9.711], [10.162, 12.209, 0.243], [2.742, 5.659, 11.593], [9.105, 7.541, 9.507], [12.029, 11.211, 3.268]], "Se": [[7.177, 1.47, 13.114], [8.968, 11.407, 9.344], [2.845, 12.564, 10.044], [10.604, 8.849, 7.926], [1.694, 7.313, 0.938], [9.437, 5.312, 8.416], [7.56, 8.3, 6.316], [10.29, 1.847, 1.38], [3.095, 3.913, 13.161], [9.21, 0.957, 7.904], [0.399, 6.158, 11.861], [5.639, 2.738, 7.988], [7.921, 4.509, 5.223], [3.343, 4.242, 2.822], [13.497, 12.85, 2.363], [4.908, 7.372, 3.583], [13.726, 3.35, 6.138], [9.626, 8.077, 0.592], [10.988, 1.098, 4.71], [6.405, 13.939, 10.253], [2.663, 4.863, 9.345], [3.187, 12.22, 6.833], [13.276, 0.99, 13.435], [8.175, 4.921, 1.159], [3.502, 8.538, 6.478], [0.98, 6.503, 4.725], [9.793, 11.653, 2.493], [12.824, 13.911, 8.135], [6.66, 10.069, 1.843], [2.303, 1.518, 7.828], [13.232, 6.43, 8.091], [4.327, 1.073, 1.172], [10.218, 3.892, 11.997], [5.488, 10.058, 9.211], [8.55, 12.091, 5.524], [6.484, 4.836, 11.456], [1.836, 1.29, 3.728], [13.733, 4.054, 1.757], [5.625, 6.02, 8.284], [13.272, 3.001, 10.046]]}}, "run_times": ["melt and quench on a learned NEP in LAMMPS, and an anneal on PET-MAD-S 1.6, 6 runs (100 atoms): 1,172 to 1,209 s each on 4 vCPUs (AMD EPYC).", "r²SCAN+rVV10 relaxation in VASP, 6 runs (100 atoms): 481 to 2,086 s each on 16 vCPUs (AMD EPYC).", "r²SCAN response to a field in VASP, 4 runs (100 atoms): 2,099 to 3,176 s each on 16 vCPUs (AMD EPYC).", "r²SCAN+rVV10 force constants in VASP, 4 runs (100 atoms): 530 to 633 s each on 16 vCPUs (AMD EPYC, Intel Xeon).", "r²SCAN+rVV10 elastic constants in VASP, 6 runs (100 atoms): 686 to 1,064 s each on 16 vCPUs (AMD EPYC, Intel Xeon).", "HSE06 levels in VASP, 4 runs (100 atoms): 125 to 163 s each on 16 vCPUs (AMD EPYC).", "r²SCAN optical spectrum in VASP, 4 runs (100 atoms): 523 to 802 s each on 16 vCPUs (AMD EPYC, Intel Xeon)."]}